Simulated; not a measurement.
{"formula": "C8H20Cl4N2Pb", "space_group": "P2_1/c", "property": "band gap under pressure", "method": {"name": "r²SCAN+rVV10, from cells of slightly less and more volume with the shape and atoms relaxed, at 0 K", "program": "dft", "known_error": "In our tests of r²SCAN on nine mostly stiff crystals without moments, the gap's dE/d ln V was on average 1.0 eV from the measured one and its dE/dP 7 meV per GPa, though a soft crystal's error per GPa can be many times that."}, "notes": ["Its molecules, chains or layers are only weakly bound to one another, so the modulus, and any slope per GPa, is rough.", "The slopes leave out spin–orbit coupling, which can change them.", "The remaining notes are on the crystal's structure and ground state.", "Without spin–orbit coupling, the gap in r²SCAN+rVV10 of a halide of Tl or Pb is typically about 10% too narrow.", "With spin–orbit coupling a gap in r²SCAN+rVV10 is usually too narrow, so it needn't be nearer the real one than the gap without."], "structure": {"cell": {"a": 12.918, "b": 7.61, "c": 8.031, "beta": 107.19}, "sites": [["N", "4e", 0.1915, 0.0264, 0.5289], ["H", "4e", 0.1252, 0.5235, 0.059], ["H", "4e", 0.178, 0.0255, 0.3956], ["H", "4e", 0.2014, 0.157, 0.5683], ["H", "4e", 0.2682, 0.7165, 0.0946], ["H", "4e", 0.3298, 0.618, 0.4059], ["H", "4e", 0.3404, 0.1006, 0.8361], ["H", "4e", 0.3945, 0.1088, 0.5394], ["H", "4e", 0.4118, 0.6057, 0.9652], ["H", "4e", 0.481, 0.7075, 0.2789], ["H", "4e", 0.4739, 0.5117, 0.6758], ["Pb", "2a", 0, 0, 0], ["C", "4e", 0.2898, 0.5778, 0.1153], ["C", "4e", 0.3492, 0.5379, 0.307], ["C", "4e", 0.3933, 0.5314, 0.0687], ["C", "4e", 0.4562, 0.57, 0.2614], ["Cl", "4e", 0.0433, 0.6917, 0.2179], ["Cl", "4e", 0.2253, 0.0748, 0.1506]], "relaxed_in": "r²SCAN+rVV10", "starting_structure": "a measured one from the Crystallography Open Database"}, "values": {"gap_slope_with_pressure_meV_per_GPa": -76.4, "gap_slope_with_log_volume_eV": 1.19, "least_direct_gap_slope_with_log_volume_eV": 1.17, "hydrostatic_bulk_modulus_GPa": 15.6}, "ground_state": {"method": "r²SCAN+rVV10", "program": "dft", "energy_above_hull_meV_per_atom": 116, "band_gap_eV": 3.43, "band_gap_with_spin_orbit_eV": 2.59, "magnetic_order": "none"}, "notes_on_the_results": {"notes": ["With 2% less and more volume (steps of 0.02 in ln V), and the shape and atoms relaxed, the pressure changes by +0.34 and −0.29 GPa, which is a bulk modulus of 15.6 GPa. Each 1% of volume changes a by 0.47%, b by 0.30% and c by 0.16%, and the angles too.", "The r²SCAN+rVV10 gap changes by −26 meV when squeezed and by +22 meV when stretched, so dE/d ln V is 1.19 eV and dE/dP is −76.4 meV per GPa.", "The least direct gap changes by −25 meV when squeezed and by +22 meV when stretched, so its dE/d ln V is 1.17 eV and its dE/dP is −74.9 meV per GPa."]}, "run_times": {"this_property": ["r²SCAN+rVV10 relaxation in a fixed cell, 9 runs (70 atoms, 60 k-points): from 21 s (1 step) to 1.7 min (8 steps) on 16 vCPUs (Intel Xeon), summing to 11 min.", "r²SCAN+rVV10 single point with band energies, 3 runs (70 atoms, 12 k-points, bands at 21 k-points): 13 to 20 s each on 16 vCPUs (Intel Xeon), summing to 53 s.", "Together these used 3.1 vCPU-hours."]}}